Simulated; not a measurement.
{"formula": "Gd4GaSbS9", "space_group": "Aea2", "property": "relaxed structure and ground state", "method": {"name": "BLYP", "program": "dft", "in_general": "The crystal is relaxed with density functional theory in a plane-wave PAW code, using BLYP, a GGA functional, with spin. DFT starts from a learned potential's guess (PET-MAD or PET-OMat) where that lies near the starting structure, and from the starting structure too where the guess goes far. A few collinear magnetic orders are tried wherever a moment survives, and the relaxation keeps the starting symmetry unless such an order lowers it. All this is at 0 K, for perfectly ordered crystals, without zero-point energy, spin–orbit coupling, a Hubbard U or long-range dispersion forces."}, "caution": "Some of these results are doubtful; see the notes after them.", "structure": {"cell": {"a": 13.885, "b": 14.408, "c": 14.707}, "sites": [["Gd", "8b", 0.0952, 0.1684, 0], ["Gd", "8b", 0.1051, 0.1092, 0.4599], ["Gd", "8b", 0.1966, 0.1619, 0.7227], ["Gd", "8b", 0.1944, 0.388, 0.4941], ["Ga", "8b", 0.0864, 0.3929, 0.227], ["Sb", "8b", 0.1175, 0.4232, 0.7708], ["S", "4a", 0, 0, 0.0043], ["S", "4a", 0, 0, 0.6356], ["S", "8b", 0.0225, 0.1883, 0.8157], ["S", "8b", 0.0735, 0.2568, 0.5737], ["S", "8b", 0.0851, 0.093, 0.266], ["S", "8b", 0.0994, 0.4106, 0.9396], ["S", "8b", 0.1847, 0.299, 0.1347], ["S", "8b", 0.1957, 0.4796, 0.3156], ["S", "8b", 0.2458, 0.2286, 0.3923], ["S", "8b", 0.2431, 0.0576, 0.0719]], "relaxed_in": "BLYP", "starting_structure": "a measured one from the Crystallography Open Database", "before_relaxation": {"space_group": "Aea2", "cell": {"a": 13.573, "b": 13.896, "c": 14.098}, "sites": [["Gd", "8b", 0.101, 0.172, 0], ["Gd", "8b", 0.1039, 0.1115, 0.4466], ["Gd", "8b", 0.1817, 0.1657, 0.7164], ["Gd", "8b", 0.1859, 0.3907, 0.4893], ["Ga", "8b", 0.0923, 0.3948, 0.2267], ["Sb", "8b", 0.1127, 0.4204, 0.7597], ["S", "4a", 0, 0, 0.0077], ["S", "4a", 0, 0, 0.6365], ["S", "8b", 0.0072, 0.1948, 0.8212], ["S", "8b", 0.0677, 0.253, 0.5746], ["S", "8b", 0.0815, 0.0936, 0.2481], ["S", "8b", 0.0994, 0.41, 0.9325], ["S", "8b", 0.19, 0.3021, 0.1313], ["S", "8b", 0.1973, 0.4885, 0.314], ["S", "8b", 0.2459, 0.2342, 0.3832], ["S", "8b", 0.249, 0.0572, 0.0691]]}}, "values": {"volume_Å3_per_atom": 24.52, "density_g_per_cm3": 5.01, "formation_energy_eV_per_atom": -1.588, "band_gap_eV": 1.23, "least_direct_gap_eV": 1.23, "magnetic_order": "antiferromagnetic", "net_spin_moment_μB_per_formula_unit": 0.0, "largest_atomic_spin_moment_μB": 6.88}, "measured": ["Measured at an unlisted temperature: a = 13.573 Å, b = 13.896 Å and c = 14.098 Å (Chen et al., Journal of the American Chemical Society, 2011; COD 4105841). The relaxed volume is 10.7% larger. In the measured cell, the relaxed fractional coordinates put every atom within 0.27 Å of its measured place."], "notes_on_the_results": {"notes": ["Relaxed Gd₄GaSbS₉: space group Aea2, 60 atoms in the primitive cell, 24.52 Å³ per atom, 5.01 g/cm³", "Neighbours: Gd1 has 7 S (6 at 2.76 to 3.00 and 1 at 3.60 Å) [2 more S at 4.06 to 4.09 Å]. Gd2 has 7 S (6 at 2.74 to 2.88 and 1 at 3.36 Å) [2 more S at 3.95 to 4.02 Å]. Gd3 has 8 S (7 at 2.79 to 3.25 and 1 at 3.81 Å). Gd4 has 7 S at 2.78 to 3.15 Å. Ga has 4 S at 2.31 to 2.37 Å [GaS₄ tetrahedron, angles 104 to 114°]. Sb has 4 S at 2.49 to 2.82 Å [SbS₄, all to one side, with angles of 83 to 162°]. S1 has 4 Gd (2 at 2.76 and 2 at 3.15 Å, the nearest two 177° apart). S2 has 2 Ga at 2.37 Å (111° apart) and 4 Gd (2 at 3.36 and 2 at 3.81 Å). S3 has 1 Ga at 2.31 Å and 2 Gd at 2.80 and 2.91 Å. S4 has 4 Gd at 2.74 to 3.10 Å. S5 has 2 Sb at 2.49 and 2.82 Å and 2 Gd at 2.87 and 3.25 Å. S6 has 1 Sb at 2.50 Å and 4 Gd (3 at 2.87 to 2.99 and 1 at 3.60 Å). S7 has 1 Ga at 2.35 Å and 3 Gd (1 at 2.88, 1 at 2.96 and 1 at 3.00 Å). S8 has 1 Ga at 2.36 Å, 1 Sb at 2.80 Å and 2 Gd at 2.94 and 2.96 Å. S9 and S10 have 4 Gd at 2.78 to 2.85 Å. The shortest Gd–Sb distance is 3.87 Å, Ga–Ga 3.91 Å and Sb–Sb 3.94 Å.", "Formation energy: −1.588 eV per atom, from hcp Gd (space group P6_3/mmc, antiferromagnetic in BLYP, unlike the real metal), α-Ga (space group Cmce), rhombohedral Sb (space group R-3m) and orthorhombic S₈ (space group Fddd).", "Magnetism: undecided, since the lowest states are too close to rank with confidence. One has a net moment of 7.0 μB per formula unit, and the results here are for another, which is antiferromagnetic, with no net moment. Spins are parallel out to 4.10 Å, and opposed in all of the Gd2–Gd3 pairs at 4.14 Å and in all of the Gd2–Gd4 pairs at 4.23 Å. The pairs that S bridges at over 140° are Gd–S–Gd at 5.37 to 6.38 Å (144 to 160°), all parallel; and Gd–S–Gd at 5.53 Å (177°) and 6.29 Å (175°), all opposed. The moments within atomic spheres, whose radii are about 0.4 of each atom's shortest bond and so grow with it, are Gd1 ±6.88, Gd2 ±6.88, Gd3 ±6.88, Gd4 ±6.88 μB.", "This is the lowest state found from 66 collinear starts. On the structure relaxed from parallel spins, rougher runs with fewer k-points give the states these energies in meV per Gd, by the share of pairs that are opposed: all of Gd1–Gd4 at 4.10 Å, all of Gd2–Gd3 at 4.14 Å, all of Gd2–Gd4 at 4.23 Å, all of Gd1–Gd3 at 4.32 Å, none of Gd3–Gd4 at 5.37 Å, all of Gd1–Gd1 at 5.53 Å and all of Gd4–Gd4 at 6.29 Å, −3.0; none of Gd1–Gd4 at 4.10 Å, all of Gd2–Gd3 at 4.14 Å, all of Gd2–Gd4 at 4.23 Å, none of Gd1–Gd3 at 4.32 Å, all of Gd3–Gd4 at 5.37 Å, all of Gd1–Gd1 at 5.53 Å and all of Gd4–Gd4 at 6.29 Å, −3.0; this order (none of Gd1–Gd4 at 4.10 Å, all of Gd2–Gd3 at 4.14 Å, all of Gd2–Gd4 at 4.23 Å, all of Gd1–Gd3 at 4.32 Å, none of Gd3–Gd4 at 5.37 Å, all of Gd1–Gd1 at 5.53 Å and all of Gd4–Gd4 at 6.29 Å), −2.9; none of Gd1–Gd4 at 4.10 Å, all of Gd2–Gd3 at 4.14 Å, none of Gd2–Gd4 at 4.23 Å, none of Gd1–Gd3 at 4.32 Å, all of Gd3–Gd4 at 5.37 Å, all of Gd1–Gd1 at 5.53 Å and all of Gd4–Gd4 at 6.29 Å, −2.6; parallel, 0. With the full k-points, and relaxed only where that promised a gain, this state lies 2.9 meV per Gd below parallel spins. Relaxing this order promised next to no gain, so its structure is the one to which the parallel start relaxed. The order that is lowest in the list has no final run to set against this one, so the pattern of the opposed spins is in doubt. The list leaves out further states, from −2.9 up.", "Band gap (BLYP): 1.23 eV, direct, at the zone-boundary point k = (0, 0, 1). The conduction bands are as low at the zone-boundary point k = (0.5, 0, 1), to within 0.01 eV. Here k is in the reciprocal axes of the conventional cell."], "on_the_method": {"caveats": ["Relaxing this order promised next to no gain, so its structure is the one to which the parallel start relaxed. The order that is lowest in the list has no final run to set against this one, so the pattern of the opposed spins is in doubt."]}}, "run_times": {"this_calculation": ["The learned potential PET-OMat, first guess at the structure, which DFT may not use (60 atoms): 10 s on 4 vCPUs (Intel Xeon).", "BLYP single point, 62 runs (spin-polarised): from 11 s (60 atoms, 4 k-points, light settings) to 2.3 min (60 atoms, 32 k-points) on 16 vCPUs, summing to 26 min.", "BLYP single point, 8 runs (60 atoms, 4 k-points, spin-polarised, light settings): 24 to 82 s each on 4 vCPUs, summing to 7.2 min.", "BLYP relaxation (60 atoms, 8 k-points, spin-polarised, 8 steps): 4.1 min on 16 vCPUs (Intel Xeon).", "BLYP single point with band energies, 2 runs (60 atoms, 32 k-points, spin-polarised): 2.2 min (bands at 10 k-points) and 3.8 min (bands at 16 k-points) on 16 vCPUs.", "Together these used 10 vCPU-hours."]}}